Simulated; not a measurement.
{"formula": "BaLa2TiN4", "space_group": "Cmcm", "property": "electric field gradients and quadrupole couplings", "method": {"name": "r²SCAN", "program": "dft", "known_error": "In our tests on 74 crystals, 83 quadrupole couplings of various elements lay typically 10% from the measured ones, and within 25% four times in five, though small ones can be far off."}, "notes": ["The gradients are for atoms at rest. Vzz is the tensor's principal value of largest size. A coupling is the size of eQVzz/h, for the isotope's tabulated quadrupole moment Q (Stone, IAEA, INDC(NDS)-0833, 2021). A site's number counts its element's sites in the structure's order.", "The remaining notes are on the crystal's structure and ground state.", "The gap in r²SCAN is typically 20 to 30% too narrow, by our tests."], "caution": "Some of these results are doubtful; see the notes after them.", "structure": {"cell": {"a": 3.668, "b": 12.77, "c": 12.498}, "sites": [["Ba", "4c", 0, 0.1021, 0.25], ["La", "8f", 0, 0.3705, 0.0391], ["Ti", "4c", 0, 0.8266, 0.25], ["N", "4a", 0, 0, 0], ["N", "4c", 0, 0.3981, 0.25], ["N", "8f", 0, 0.2582, 0.6278]], "relaxed_in": "r²SCAN", "starting_structure": "a calculated one from the Alexandria database"}, "values": {"sites": {"Ba": {"Vzz_1e21_V_per_m2": 9.68, "asymmetry": 0.65, "isotope": "137Ba", "quadrupole_coupling_size_MHz": 55.2, "highest_NQR_line_MHz": 29.5}, "La": {"Vzz_1e21_V_per_m2": 0.89, "asymmetry": 0.85, "isotope": "139La", "quadrupole_coupling_size_MHz": 4.44, "highest_NQR_line_MHz": 0.879}, "Ti": {"Vzz_1e21_V_per_m2": 4.38, "asymmetry": 0.24, "isotope": "49Ti", "quadrupole_coupling_size_MHz": 26.1, "highest_NQR_line_MHz": 5.57}, "N1": {"Vzz_1e21_V_per_m2": 5.19, "asymmetry": 0.04, "Vzz_axis": "at 88° to its shortest bond (to La)", "isotope": "14N", "quadrupole_coupling_size_MHz": 2.56, "highest_NQR_line_MHz": 1.95}, "N2": {"Vzz_1e21_V_per_m2": 1.24, "asymmetry": 0.32, "Vzz_axis": "along b", "isotope": "14N", "quadrupole_coupling_size_MHz": 0.613, "highest_NQR_line_MHz": 0.509}, "N3": {"Vzz_1e21_V_per_m2": -2.46, "asymmetry": 0.27, "Vzz_axis": "towards a neighbouring Ti", "isotope": "14N", "quadrupole_coupling_size_MHz": 1.22, "highest_NQR_line_MHz": 0.994}}}, "ground_state": {"method": "r²SCAN", "program": "dft", "energy_above_hull_meV_per_atom": 35, "magnetic_order": "none"}, "notes_on_the_results": {"notes": ["By Löwdin's projections, N1's p orbital along the axis of Vzz holds 1.29 electrons, and the two across it 1.43 each on average; N2's p orbital along the axis of Vzz holds 1.40 electrons, and the two across it 1.42 each on average; N3's p orbital along the axis of Vzz holds 1.39 electrons, and the two across it 1.38 each on average. These counts move charge from anions to cations, so they compare only between sites with like neighbours, and to about 0.03 electron. In our tests an imbalance of under 0.2 electron followed the gradient poorly.", "Where the asymmetry is near 1, Vzz's sign and axis say little."]}, "run_times": {"this_property": ["r²SCAN single point with electric field gradients (16 atoms, 180 k-points): 27 s on 4 vCPUs (AMD EPYC).", "r²SCAN single point (16 atoms, 180 k-points): 36 s on 4 vCPUs (AMD EPYC).", "Together these used 4.2 vCPU-minutes."]}}